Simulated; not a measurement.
{"formula": "BaCu4P10", "space_group": "R3m", "property": "spin–orbit splittings at the band edges", "method": {"name": "r²SCAN with spin–orbit coupling", "program": "dft", "known_error": "In our tests on 11 semiconductors with no atom heavier than tellurium, r²SCAN's split-off energies were typically 5% under the measured ones (in Carrier and Wei, arXiv:cond-mat/0403409), while its gaps are usually too narrow, and its spin splittings have had only one test against measurement (Sakano et al., arXiv:1205.3005)."}, "notes": ["The bands, and so the gap, were made self-consistent with spin–orbit coupling, with no atom moved."], "caution": "Some of these results are doubtful; see the notes after them.", "values": {"r²SCAN_gap_without_the_coupling_eV": 0.2, "r²SCAN_gap_with_the_coupling_eV": 0.2, "valence_top_at": "Γ", "conduction_bottom_at": "Γ", "valence_spin_splitting_meV": 0, "valence_spin_splitting_coefficient_α_eV_Å": 0.06, "conduction_spin_splitting_meV": 0, "conduction_spin_splitting_coefficient_α_eV_Å": 0.07}, "structure": {"cell": {"a": 7.417, "c": 17.989}, "sites": [["Ba", "3a", 0, 0, 0], ["Cu", "3a", 0, 0, 0.4749], ["Cu", "9b", 0.21, 0.79, 0.9207], ["P", "3a", 0, 0, 0.6017], ["P", "9b", 0.166, 0.834, 0.8022], ["P", "9b", 0.1709, 0.8291, 0.435], ["P", "9b", 0.1727, 0.8273, 0.312]], "relaxed_in": "r²SCAN", "starting_structure": "a guess, made by putting other elements into another crystal's structure, and relaxing or resizing it with learned potentials"}, "ground_state": {"method": "r²SCAN", "program": "dft", "energy_above_hull_meV_per_atom": 15, "magnetic_order": "none"}, "notes_on_the_results": {"notes": ["r²SCAN's gap with the coupling, 0.20 eV, is well under HSE06's with spin–orbit coupling, 0.70, which can make the spin splittings many times too large.", "Without the coupling, neither edge is a threefold level that lies clear of the other bands, so no split-off energy is given.", "Spins at the valence edge: the band's two branches lie within 1 meV of each other. Near Γ they part by 2αk, with a linear coefficient α of 0.06 eV Å across [0 0 1] and next to nothing along it. The spins circle round the point at right angles to k, in Rashba's pattern. Their component along any one axis makes up at most 50% of their squared length, with each direction of k weighted by its splitting squared. Rashba's pattern makes up 100% of the spins' squared length, with the same weights.", "Spins at the conduction edge: the band's two branches lie within 1 meV of each other. Near Γ they part by 2αk, with a linear coefficient α of 0.07 eV Å across [0 0 1] and next to nothing along it. The spins circle round the point at right angles to k, in Rashba's pattern. Their component along any one axis makes up at most 50% of their squared length, with each direction of k weighted by its splitting squared. Rashba's pattern makes up 100% of the spins' squared length, with the same weights.", "The remaining notes are on the crystal's structure and ground state.", "In r²SCAN, a gap as narrow as this crystal's is often half the real one, or less."]}, "run_times": {"this_property": ["r²SCAN+SOC single point with band energies (15 atoms, 4×4×4 k-mesh, with a search for the band edges over many further k-points): 35 s on 16 vCPUs (AMD EPYC)."]}}